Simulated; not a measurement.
{"formula": "Rb4ScNp3S8", "space_group": "R-3m", "property": "effective masses", "method": {"name": "r²SCAN+rVV10 without spin–orbit coupling or phonons, as the bare bands' conductivity masses, averaged over each edge's carriers at 300 K", "program": "The DFT code and BoltzTraP2 26.3.1", "known_error": "We have no test on magnets or on f bands, whose masses depend strongly on the functional."}, "notes": ["A carrier's mass is the harmonic mean over directions.", "The distance to the next band is the least at one k-point, among the states within 0.1 eV of the edge.", "A density-of-states mass is that of one band with both spins which would hold as many carriers.", "Spin–orbit coupling splits a degenerate valence top, and can make the holes' density-of-states mass lighter.", "The moments are held in their order, which a real crystal may have lost at 300 K. Another order, even of nearly the same energy, can halve or double a heavy mass.", "The calculated cell is nearly 4 copies of a smaller one. That folds the bands, so the next band can be the same one, brought from another wavevector.", "In reality an actinide's 5f bands are much changed by spin–orbit coupling and by correlation, which are left out, so the figures for any edge that is made of them are only a rough guide.", "The remaining notes are on the crystal's structure and ground state.", "A partly filled 5f shell has several states in r²SCAN, and a calculation can end in one that is up to 0.1 eV per atom above the lowest, with another gap and another ranking of the magnetic orders.", "The ground state's moments on neptunium are the spins alone, without the orbital moments that spin–orbit coupling brings. The real moments on neptunium, and their order, may be quite different, or they may vanish.", "r²SCAN puts the filled 5f levels of neptunium too high and the empty ones too low, so the real gap may be much wider than r²SCAN's.", "The ground state's two gaps alone don't show whether spin–orbit coupling has inverted the bands.", "With spin–orbit coupling a gap in r²SCAN+rVV10 is usually too narrow, unless the bands are inverted, so it needn't be nearer the real one than the gap without.", "r²SCAN+rVV10 can choose the wrong magnetic order, or give one to a crystal that really has none."], "caution": "Some of these results are doubtful; see the notes after them.", "structure": {"cell": {"a": 8.183, "c": 22.739}, "sites": [["Rb", "3a", 0, 0, 0], ["Rb", "9e", 0.5, 0, 0], ["Sc", "3b", 0, 0, 0.5], ["Np", "9d", 0.5, 0, 0.5], ["S", "6c", 0, 0, 0.2328], ["S", "18h", 0.1583, 0.8417, 0.5637]], "relaxed_in": "r²SCAN+rVV10", "starting_structure": "a calculated one from the Alexandria database"}, "values": {"electron_mass_mₑ": 0.56, "electron_masses_by_direction_mₑ": {"in the ab plane": 0.47, "along c": 0.9}, "electron_density_of_states_mass_mₑ": 0.37, "effective_density_of_conduction_states_at_300_K_per_cm3": 5.7e+18, "distance_to_the_next_conduction_band_of_its_spin_eV": 0.05, "distance_to_the_conduction_bottom_of_the_other_spin_eV": 0.33, "hole_mass_mₑ": 1.3, "hole_masses_by_direction_mₑ": {"in the ab plane": 0.88, "along c": 15}, "hole_density_of_states_mass_mₑ": 1.7, "effective_density_of_valence_states_at_300_K_per_cm3": 5.6e+19, "distance_to_the_next_valence_band_of_its_spin_eV": 0.0, "distance_to_the_valence_top_of_the_other_spin_eV": 2.18}, "ground_state": {"method": "r²SCAN+rVV10", "program": "dft", "energy_above_hull_meV_per_atom": 12, "magnetic_order": "ferromagnetic", "kind_of_order_is_decided_in_this_method": false}, "notes_on_the_results": {"notes": ["Spin–orbit coupling, which is left out, takes much of r²SCAN+rVV10's gap, so the real masses may be far from these, and even several times lighter.", "Two bands of one spin meet at the valence top, to within 5 meV.", "The gap of these bands, 0.37 eV, is well under HSE06's, 1.22, so their edges may be other states than the real ones, or have other shapes.", "The remaining notes are on the crystal's structure and ground state.", "The magnetic order is undecided, since the lowest states are too close to rank with confidence.", "The gap depends on the order: in r²SCAN+rVV10 and on the same k-points, another state, with opposed spins and no net moment, has a gap that is 0.12 eV wider."]}, "run_times": {"this_property": ["r²SCAN+rVV10 single point with band energies, 6 runs (16 atoms, 98 k-points, spin-polarised): from 2.2 min (bands at 108 k-points) to 4.3 min (bands at 320 k-points) on 16 vCPUs (Intel Xeon), summing to 18 min.", "BoltzTraP2, band interpolation and Boltzmann transport (16 atoms, 11 bands, 429 irreducible k-points): 8 s on 4 vCPUs (AMD EPYC).", "Together these used 4.7 vCPU-hours."]}}